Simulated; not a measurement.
{"formula": "K3SbSe3", "space_group": "P2_13", "property": "band gap under pressure", "method": {"name": "r²SCAN+rVV10, from cells of slightly less and more volume with the shape and atoms relaxed, at 0 K", "program": "dft", "known_error": "In our tests of r²SCAN on nine mostly stiff crystals without moments, the gap's dE/d ln V was on average 1.0 eV from the measured one and its dE/dP 7 meV per GPa, though a soft crystal's error per GPa can be many times that."}, "notes": ["The slopes leave out spin–orbit coupling, which can change them.", "The remaining notes are on the crystal's structure and ground state.", "The gap in r²SCAN+rVV10 is typically 20 to 30% too narrow, by our tests."], "caution": "Some of these results are doubtful; see the notes after them.", "values": {"gap_slope_with_pressure_meV_per_GPa": -4.6, "gap_slope_with_log_volume_eV": 0.08, "least_direct_gap_slope_with_log_volume_eV": 0.28, "hydrostatic_bulk_modulus_GPa": 16.8}, "structure": {"cell": {"a": 9.711}, "sites": [["K", "4a", 0.0751, 0.0751, 0.0751], ["K", "4a", 0.3138, 0.3138, 0.3138], ["K", "4a", 0.8203, 0.8203, 0.8203], ["Sb", "4a", 0.5313, 0.5313, 0.5313], ["Se", "12b", 0.0023, 0.2215, 0.3936]], "relaxed_in": "r²SCAN+rVV10", "starting_structure": "a measured one from the Crystallography Open Database"}, "ground_state": {"method": "r²SCAN+rVV10", "program": "dft", "energy_above_hull_meV_per_atom": 0, "band_gap_eV": 2.62, "band_gap_with_spin_orbit_eV": 2.53, "magnetic_order": "none"}, "notes_on_the_results": {"notes": ["With 2% less and more volume (steps of 0.02 in ln V), and the shape and atoms relaxed, the pressure changes by +0.35 and −0.32 GPa, which is a bulk modulus of 16.8 GPa.", "The r²SCAN+rVV10 gap changes by −2 meV when squeezed and by +1 meV when stretched, so dE/d ln V is 0.08 eV and dE/dP is −4.6 meV per GPa.", "The least direct gap changes by −7 meV when squeezed and by +4 meV when stretched, so its dE/d ln V is 0.28 eV and its dE/dP is −16.9 meV per GPa.", "A slope of under 1 eV in the volume is within the method's error, so even its sign is unsure."]}, "run_times": {"this_property": ["r²SCAN+rVV10 relaxation in a fixed cell, 3 runs (28 atoms, 54 k-points): from 37 s (3 steps) to 66 s (6 steps) on 16 vCPUs (AMD EPYC), summing to 2.5 min.", "r²SCAN+rVV10 single point with band energies, 3 runs (28 atoms, 3×3×3 k-mesh, bands at 27 k-points): 34 to 42 s each on 16 vCPUs (AMD EPYC), summing to 1.9 min.", "Together these used 71 vCPU-minutes."]}}